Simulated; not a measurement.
{"step": "Mo(CH3NCH2)* → Mo* + CH3NCH2*", "face": "tetragonal MoSi₂(112)", "about": "Part of a network of reactions for the thermal atomic layer deposition of MoSi2 on itself. The slab was cut from the crystal at rev-vdW-DF2's lattice (a = 3.215, c = 7.867 Å), and is 8.3 Å thick, with its lowest 57% of atoms held and Si outermost. In rev-vdW-DF2 it had the lowest surface energy of 19 endings of 9 low-index faces that aren't polar, each in its smallest cell, at chemical potentials midway between those of the film's equilibria with its two neighbouring solids. In rev-vdW-DF2's tests of this slab with Cl, CO and an adatom, a finer k-mesh than the energies' moved an energy of adsorption by up to 0.02 eV (1.8%), a wider cell (where the site was the same) by 0.03 eV (2.3%), and more held layers by 0.09 eV (7.4%), where the percentages are of those energies' mean size. Its outer atoms shift off their symmetric places, in patterns that lie within 0.02 eV a cell of one another. The film is taken to be this form of the crystal, though it may grow in another, or be amorphous.", "method": "Plane-wave PAW DFT in our DFT code. rev-vdW-DF2 made the structures and vibrations, from starts that learned potentials proposed, and r²SCAN+rVV10, optB88-vdW and RPBE are single points on those structures. optB88-vdW is close kin to rev-vdW-DF2, so their agreement shows little, and RPBE has no dispersion, so it binds large fragments too weakly. A star marks what is adsorbed. Each fragment is alone in its cell on a clean face, where a film that grows is crowded and rough. Energies are electronic, with no zero-point energy unless they say so. The slab is Mo24Si60, with its lowest 48 atoms held, in a cell of 1.24 nm² by 25 Å, with a dipole correction. Its k-mesh is 2×2 shifted for structures and 3×3 for energies, which are extrapolated from a Gaussian smearing of 0.2 eV. Each energy had a search for lower electronic states. rev-vdW-DF2's also tested for a magnet, and the other methods have spin only where it found one. Wavenumbers are with the slab held still, so by the reduced mass the stretch of a bond to one of its atoms is too low, by up to about half where that atom is much the lighter. Reactants and products are each at their lowest found, and apart, from runs that aren't among those timed here. Atoms count as bonded within 1.22 times the sum of their covalent radii plus 0.1 Å, and hollows of different stacking aren't told apart.", "search": "The learned potential PET-MAD began 18 scans and 40 guesses with the bonds half made, and refined the lowest, which it also tried at 24 other places. Another learned potential climbed from 32 copies of the lowest tops. DFT tried 2 of the lowest paths, and a lower one may exist. Moves between sites and conformers are taken to be faster than the step. One calculator jumped between all these structures, which is the likely cause of any warning on its trajectory's energy.", "known_errors": ["Against 15 barriers of small molecules on Ru, Rh, Ir and NiAl, derived from measurements (three are those of functionals that match molecular beams, one of them RPBE), the mean absolute error was 0.41 eV (46% of the mean size) in rev-vdW-DF2, 0.50 (55%) in r²SCAN+rVV10, 0.35 (39%) in optB88-vdW and 0.16 (18%) in RPBE. On average rev-vdW-DF2 put the 7 from the gas 0.56 eV (77%) too low, the 5 splittings on the surface 0.29 eV (31%) too low and the 3 recombinations 0.28 eV (22%) too high. In rev-vdW-DF2, 29 differences between them of over 0.2 eV (0.87 on average) were 58% off, and 86% had the right sign. So rev-vdW-DF2 missed our pass mark (0.2 eV and 25%, with differences under 50% off and 85% right in sign). RPBE met it. Trends between faces are barely tested. No measured case had a halogen, a precursor or a large ligand, or was on Mo or a silicide.", "In all 26 whole reactions that were checked against tabulated enthalpies (of metal halides, carbonyls and RuO₄), all four methods put the way from the gaseous precursor to the film too far uphill, by a mean 1.6 to 1.9 eV a molecule (47% to 57% of the mean size). Their spread doesn't show this error, and how it's shared among the steps is unknown.", "A random 162 steps were searched again on PET-MAD alone, about three times as hard and from another seed. In rev-vdW-DF2 its top was over 0.1 eV lower (about 14% of a typical barrier) in 24, and that much higher in 11. Only 10 of the lower ones were converged saddles that lead to the products, and those were at most 0.5 eV lower.", "As a test of the program alone, VASP made r²SCAN+rVV10 single points on the same structures for 1099 steps of smaller fragments without spin. Its barriers differed from our DFT code's by a mean 0.004 eV (0.6% of their mean size), and by at most 0.03."], "outcome": "In DFT a rough band between a minimum of the reactants and one of the products showed no saddle above both, so the top is the highest minimum on it.", "top_above_the_reactants_eV": {"rev-vdW-DF2": 1.45, "r²SCAN+rVV10": 1.57, "optB88-vdW": 1.39, "RPBE": 1.36, "range": "0.21 eV, 15% of their mean size (0.18 eV without RPBE)"}, "reaction_energy_eV": {"rev-vdW-DF2": 0.83, "r²SCAN+rVV10": 0.86, "optB88-vdW": 0.77, "RPBE": 0.79, "range": "0.09 eV, 11% of their mean size (0.09 eV without RPBE)", "signs": "agree"}, "rates": {"about": "By transition-state theory, at kT/h over the highest in free energy of the top and the two sides, with no tunnelling, diffusion or count of equivalent paths. Where two fragments meet, a constant is per site, and is to be multiplied by both coverages. The adsorbate's atoms vibrate harmonically on a rigid slab, with imaginary modes and those under 50 cm⁻¹ raised to that, which understates the entropy of what is loosely bound.", "°C": [200, 300, 400], "forward": {"rev-vdW-DF2_zero_point_change_to_the_top_eV": -0.01, "rev-vdW-DF2_prefactor_over_the_top_at_300_°C_per_s": "2.4e+14", "log10_rate_constant_per_s": {"rev-vdW-DF2": [-1.1, 1.7, 3.7], "r²SCAN+rVV10": [-2.3, 0.7, 2.8], "optB88-vdW": [-0.4, 2.3, 4.2], "RPBE": [-0.1, 2.5, 4.4], "range": [2.2, 1.8, 1.6], "range_without_RPBE": [1.9, 1.6, 1.4]}}, "backward": {"rev-vdW-DF2_zero_point_change_to_the_top_eV": -0.01, "rev-vdW-DF2_prefactor_over_the_top_at_300_°C_per_s": "2.1e+14", "log10_rate_constant_per_s": {"rev-vdW-DF2": [7.7, 9.0, 9.9], "r²SCAN+rVV10": [6.7, 8.1, 9.2], "optB88-vdW": [7.7, 9.0, 9.9], "RPBE": [8.3, 9.4, 10.3], "range": [1.6, 1.3, 1.1], "range_without_RPBE": [1.0, 0.9, 0.7]}}}, "in_rev-vdW-DF2": {"apart": {"Mo(CH3NCH2)*": "Mo to 2 Mo and 5 Si; N to 1 Si", "Mo*": "Mo to 2 Mo and 5 Si", "CH3NCH2*": "C to 1 Si; N to 1 Si"}, "along_the_path": {"before": {"eV_against_the_top_on_the_structures_mesh": -1.16, "parting_Mo1–N5_Å": 2.24, "bonded": "Mo to 2 Mo and 5 Si; N to 1 Si"}, "top": {"eV_against_the_top_on_the_structures_mesh": 0.0, "parting_Mo1–N5_Å": 3.37, "bonded": "Mo to 2 Mo and 5 Si; N to 1 Si"}, "after": {"eV_against_the_top_on_the_structures_mesh": 0.0, "parting_Mo1–N5_Å": 3.37, "bonded": "Mo to 2 Mo and 5 Si; N to 1 Si"}}, "at_the_top": {"bonds_to_the_slab_Å": {"Mo1–Si(s)": [2.45, 2.45, 2.45, 2.53, 2.55], "Mo1–Mo(s)": [3.04, 3.25], "N5–Si(s)": [1.91]}, "own_bonds_Å": {"C2–H3": 1.09, "C2–H4": 1.09, "C2–N5": 1.3, "N5–C6": 1.47, "C6–H7": 1.1, "C6–H8": 1.1, "C6–H9": 1.1}, "bader_charge_e": -0.21, "bader_charges_e": {"Mo1": 0.01, "C2": 0.57, "H3": 0.06, "H4": 0.09, "N5": -1.37, "C6": 0.3, "H7": 0.04, "H8": 0.05, "H9": 0.02}, "work_function_eV": {"clean": 4.58, "with_it": 3.56}, "d_band_centre_of_the_bonded_atoms_when_clean_eV": -0.28, "largest_move_of_a_slab_atom_Å": 0.24, "wavenumbers_cm-1": "43 58 91 113 169 182 209 222 260 355 504 589 900 905 1071 1094 1221 1364 1393 1418 1432 1530 2945 3002 3016 3036 3120", "structure_Å": "Mo1 0.00 0.00 0.66; C2 -2.70 2.37 2.51; H3 -3.03 2.55 3.53; H4 -2.21 3.16 1.93; N5 -2.87 1.20 1.95; C6 -3.58 0.15 2.69; H7 -3.16 -0.83 2.42; H8 -4.64 0.16 2.39; H9 -3.49 0.32 3.77; Si(s) -0.12 0.11 -1.78; Mo(s) -0.90 2.55 -1.14; Mo(s) 2.34 -0.69 -1.15; Si(s) 1.51 1.66 -0.34; Si(s) -1.68 -1.52 -0.47; Si(s) -2.34 0.88 0.14; Si(s) 0.75 -2.27 0.13"}}, "run_times": ["a search for a fragment's poses with the learned potential PET-MAD (93 atoms): 760 s on 16 vCPUs (AMD EPYC).", "a search for a step's saddles with the learned potential PET-MAD (93 atoms): 2,229 s on 16 vCPUs (AMD EPYC).", "rev-vdW-DF2 search for a saddle and its ends in our DFT code, with the learned potential PET-MAD choosing the steps (93 atoms): 1,395 s on 16 vCPUs (AMD EPYC).", "rev-vdW-DF2 relaxation of a slab in our DFT code (84 atoms): 23 s on 16 vCPUs (AMD EPYC).", "rev-vdW-DF2 single point on a slab in our DFT code, with a search for lower electronic states, 3 runs (84 to 93 atoms): 16 to 378 s each on 16 vCPUs (AMD EPYC).", "r²SCAN+rVV10 single point on a slab in our DFT code, with a search for lower electronic states, 2 runs (84 to 93 atoms): 92 to 183 s each on 16 vCPUs (AMD EPYC).", "optB88-vdW single point on a slab in our DFT code, with a search for lower electronic states, 2 runs (84 to 93 atoms): 29 to 72 s each on 16 vCPUs (AMD EPYC).", "RPBE single point on a slab in our DFT code, with a search for lower electronic states, 2 runs (84 to 93 atoms): 41 to 44 s each on 16 vCPUs (AMD EPYC).", "searches for saddles and their ends with a learned potential, and not DFT (93 atoms): 38 s on one shared H100.", "rev-vdW-DF2 force constants of an adsorbate by finite differences in our DFT code, 2 runs (93 atoms): 492 to 499 s each on 16 vCPUs (AMD EPYC)."]}